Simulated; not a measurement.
{"material": "Pm-3m YMg(111) on R-3m Ti₅Al₂C₃(0001)", "family": "joints between two conductors", "design": {"substrate": "Ti5Al2C3", "film": "YMg", "fit": 1}, "method": "One abrupt interface between two stoichiometric slabs in vacuum, at 0 K, with the film strained to the substrate. Indices are on the axes of each space group's standard setting. Each crystal was relaxed beforehand in r²SCAN+rVV10 in VASP. The learned potential PET-MAD ranked its faces and endings, and with D3 chose the arrangement, and but for magnetic metals and some other magnets set the film's thinning and inner displacements and each slab's far face, which DFT holds as they are. r²SCAN+rVV10 in our DFT code (PAW, 480 eV, dipole correction) relaxed up to 6 Å on each side of the interface, and the same atoms of each slab alone, for up to three pairs of endings. The values are those of the pair with the highest work of separation less the cost of its two cuts, which is the potential's less what the bare slabs gain in DFT.", "check_against_measurements": {"summary": "The works were compared with published values for 30 pairs. The 6 pairs of solid elements, whose values rest on estimated surface energies, were 0.27 J/m² off (root mean square), but the 24 of a metal on a carbide, nitride or boride, mostly measured as liquid drops and then raised by 28% (the median by which the solid metals' calculated surface energies exceed their liquids' measured surface tensions), were 1.3 J/m² too high on average, and their differences hardly beat predicting none (1.15 against 1.26 J/m²). The work functions of 41 faces, nearly all of elements, were 0.31 eV off, and 0.11 eV too low on average. Works between other compounds, and the distance, are unchecked. About a fifth of the library was added after this comparison: most of its magnets, ordered alloys and semimetals, every crystal of over 24 atoms, and those with Pr, Nd or a noble gas.", "properties": {"work of separation": {"bar": "missed, with an error in a change of 1.18 J/m², against a bar of 0.45 and 1.44 for predicting no change", "least_change_taken_as_resolved": "1.45 J/m²"}, "contact potential": {"bar": "missed, with an error in a change of 0.41 eV, against a bar of 0.30 and 0.82 for predicting no change", "least_change_taken_as_resolved": "0.45 eV"}}}, "warnings": ["Nothing tests how far the two crystals would react in time, or whether this interface could be grown. Other faces, endings or oxygen contents can give very different values."], "substrate": {"formula": "Ti5Al2C3", "space_group": "R-3m", "lattice_lengths_A": [3.061, 3.061, 48.44], "face": "(0001)", "cells_in_the_ending": 1, "outer_planes_before_relaxing": "Al, Ti at 2.3 Å", "on_the_relaxed_bare_face": "each element's outermost atom lies at a depth of 0.0 Å for Al, 2.2 Å for Ti and 3.3 Å for C", "bare_work_function_eV": 4.38}, "film": {"formula": "YMg", "space_group": "Pm-3m", "lattice_lengths_A": [3.802, 3.802, 3.802], "face": "(111)", "cells_in_the_ending": 1, "outer_planes_before_relaxing": "Y, Mg at 1.1 Å, Y at 2.2 Å", "on_the_relaxed_bare_face": "each element's outermost atom lies at a depth of 0.0 Å for Y and 1.0 Å for Mg", "note": "The lattice lengths are the unstrained crystal's, and the bare levels the strained film's.", "bare_work_function_eV": 2.73}, "fit": "1 cell of YMg(111) on 3 of Ti₅Al₂C₃(0001), with [1-10] along [10-10], in 24.3 Å² and 42 atoms; the film is strained by −1.4% and −1.4% in the plane and +0.5% along its normal", "values": {"work_of_separation_J_per_m2": 2.9, "shortest_distance_across_A": 2.88, "contact_potential_eV": -1.64}, "standard_errors": {"work_of_separation_J_per_m2": 0.03, "contact_potential_eV": 0.04}, "definitions": {"work_of_separation_J_per_m2": "The energy to part the interface into two relaxed slabs, with the film still strained.", "shortest_distance_across_A": "The shortest distance between an atom of the substrate and one of the film.", "contact_potential_eV": "The film's work function less the substrate's, on the bare faces that join.", "standard_errors": "Rough allowances for tied endings, a field in a slab, charge in r²SCAN's bands or a semimetal's gap on the k-mesh. They aren't statistical, and leave out the method's own error."}, "search": ["the learned potential PET-MAD, with D3's dispersion, relaxed 48 placings of 6 pairs of endings, and has a work of separation of 3.02 J/m² for this one", "Ti₅Al₂C₃ ends, before relaxing and in one cell of its face, in Al, Ti at 2.3 Å", "YMg ends, before relaxing and in one cell of its face, in Y, Mg at 1.1 Å, Y at 2.2 Å"], "other_endings": ["in the same DFT with Ti₅Al₂C₃ ending in another arrangement of the same planes, which ranks 0.03 J/m² behind: contact potential −1.55 eV and work of separation 2.84 J/m², with a bare work function of 4.29 eV for Ti₅Al₂C₃ and Mg–Al nearest across (its joined cell's furthest atom, of Al, moved 0.86 Å)", "in the same DFT with Ti₅Al₂C₃ ending in Ti, C at 1.1 Å, Ti at 2.4 Å, which ranks 0.42 J/m² behind: contact potential −2.09 eV and work of separation 2.45 J/m², with a bare work function of 4.82 eV for Ti₅Al₂C₃ and Y–Ti nearest across (its joined cell's furthest atom, of Y, moved 0.57 Å)", "another pair of endings ties with the first, in this ranking or in the potential's alone, so its values could have come first"], "bonding": "shortest distance across 2.88 Å (Mg–Al, the film's atom first); contacts within 1.17 times their covalent radii and 0.7 Å of both atoms' shortest: Mg–Al 12.3 per nm² at 2.88 Å, Y–Al 37.0 per nm² at 3.02–3.48 Å, Y–Ti 4.1 per nm² at 3.68 Å", "structure": {"cell_A": [[0.0, 5.302, 0.0], [-4.591, -2.651, 0.0], [0.0, 0.0, 40.32]], "symbols": "Ti C Ti Al Ti C Ti C Ti Al Ti C Ti Al Ti C Ti C Ti Al Ti C Ti Al Ti C Ti C Ti Al Mg Y Mg Y Mg Y Mg Y Mg Y Mg Y", "substrate_atoms": 30, "positions_from_the_learned_potential_A": [[-3.06, -0.0, 6.73], [-3.06, 1.76, 7.88], [-1.53, 0.88, 9.02], [-3.06, 0.0, 11.28], [-1.53, 0.88, 13.56], [-3.06, 1.77, 14.64], [-3.05, -0.01, 15.94], [-1.53, 0.86, 17.22], [-3.06, 1.77, 18.23], [-1.52, 1.79, 20.55], [-0.0, 5.3, 6.73], [-0.0, 1.76, 7.88], [-3.06, 3.53, 9.02], [-4.59, -2.65, 11.28], [-3.06, -1.77, 13.56], [-4.59, -0.88, 14.64], [-0.02, -0.01, 15.94], [-3.04, 3.55, 17.22], [-0.0, 1.77, 18.22], [-3.82, 0.42, 20.55], [-1.53, 2.65, 6.73], [-1.53, 4.42, 7.88], [-0.0, 3.53, 9.02], [-1.53, 2.65, 11.28], [-0.0, 3.53, 13.56], [-1.53, 4.42, 14.64], [-1.53, 2.67, 15.94], [-0.02, 3.55, 17.22], [-1.53, 4.42, 18.48], [-3.86, -2.21, 20.55], [-0.01, 1.78, 33.59], [-3.07, 1.78, 32.55], [-1.54, -0.87, 31.76], [-0.01, 1.78, 30.53], [-3.07, 1.78, 29.35], [-1.54, -0.87, 28.34], [-0.01, 1.78, 27.23], [-3.07, 1.78, 26.12], [-1.54, -0.88, 25.14], [-0.01, 1.77, 23.71], [-3.07, 1.77, 22.97], [-1.54, -0.88, 22.06]], "relaxed_positions_A": [[-3.06, -0.0, 6.73], [-3.06, 1.76, 7.88], [-1.53, 0.88, 9.02], [-3.06, 0.0, 11.28], [-1.53, 0.88, 13.56], [-3.06, 1.77, 14.64], [-3.06, -0.0, 15.93], [-1.53, 0.86, 17.22], [-3.06, 1.77, 18.25], [-1.53, 1.8, 20.57], [-0.0, 5.3, 6.73], [-0.0, 1.76, 7.88], [-3.06, 3.53, 9.02], [-4.59, -2.65, 11.28], [-3.06, -1.77, 13.56], [-4.59, -0.88, 14.64], [-0.0, -0.0, 15.92], [-3.04, 3.54, 17.22], [-0.0, 1.77, 18.24], [-3.82, 0.42, 20.58], [-1.53, 2.65, 6.73], [-1.53, 4.42, 7.88], [-0.0, 3.53, 9.02], [-1.53, 2.65, 11.28], [0.0, 3.53, 13.56], [-1.53, 4.42, 14.64], [-1.53, 2.66, 15.92], [-0.02, 3.55, 17.22], [-1.53, 4.42, 18.39], [-3.87, -2.21, 20.57], [-0.02, 1.76, 33.66], [-3.08, 1.76, 32.62], [-1.55, -0.89, 31.83], [-0.02, 1.76, 30.6], [-3.08, 1.76, 29.42], [-1.55, -0.89, 28.4], [-0.02, 1.76, 27.3], [-3.07, 1.77, 26.14], [-1.54, -0.88, 25.18], [-0.01, 1.78, 23.7], [-3.07, 1.77, 23.01], [-1.54, -0.88, 22.07]], "largest_force_eV_per_A": 0.069}, "run_times": ["structure search with the learned potential PET-MAD and D3 (42 atoms): 104 s on 16 vCPUs (Intel Xeon).", "r²SCAN+rVV10 relaxation of a slab in our DFT code, 7 runs (12 to 42 atoms): 31 to 285 s each on 16 vCPUs (Intel Xeon).", "r²SCAN+rVV10 single point of a slab in our DFT code, 7 runs (12 to 42 atoms): 28 to 225 s each on 16 vCPUs (Intel Xeon)."]}